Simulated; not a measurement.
{"formula": "Sc5Cu2Sb", "space_group": "I4/mcm", "property": "orbital make-up of the electronic states", "method": {"name": "r²SCAN, with Löwdin's projections of the states", "program": "our DFT code", "known_error": "In our tests on 61 crystals, our DFT code and VASP agreed within 0.05 eV on a centre and 1 point on a share nine times in ten, but another choice of orbitals often changes a share by 10 to 60% of itself, and typically moves a centre by 0.1 eV, or by 0.3 for an early metal's d and 0.7 for a metal's p."}, "notes": ["Our DFT code projects the states on free atoms' orbitals, made orthogonal by Löwdin's method, and our own script averages over energy, so counts and shares are approximate.", "A shell's centre is the mean energy of the middle 80% of its filled states, over all its element's atoms, and its marks are the means around their 10% and 90% points. Its count includes its share of the bonds, so a formally empty shell has one too.", "Energies are from the Fermi level, and states are counted down to −12 eV, or −17 for Sc 3d, Sb 5s and Sb 5p. A shell may have gaps between its marks, so its centre is a mean and needn't be a level. Weight in a distant band can pull a mark far out, and the centre too.", "Densities of states are of both spins, and are converged to about 5%, except beside narrow peaks and in dips. Those at the Fermi level are averaged over about 0.1 eV, so beside a steep edge they take in its tail.", "The rest of the states lies in shells that aren't named, such as most elements' outer s, or in no orbital, as between the atoms. Most metals' empty p shells aren't projected on, so their neighbours' counts and shares take in part of that weight.", "The d shell of Sc is wide enough to take in part of the neighbours' states, so its weight in the filled states and at the Fermi level can be too high.", "These states are calculated without spin–orbit coupling, which would split Sb 5p."], "values": {"filled_shells": {"Sc 3d": {"electrons_per_atom": 1.9, "centre_eV": -1.41, "lower_mark_eV": -4.0, "upper_mark_eV": -0.1}, "Cu 3d": {"electrons_per_atom": 9.6, "centre_eV": -3.38, "lower_mark_eV": -3.8, "upper_mark_eV": -2.9}, "Sb 5s": {"electrons_per_atom": 1.6, "centre_eV": -10.1, "lower_mark_eV": -10.3, "upper_mark_eV": -7.7}, "Sb 5p": {"electrons_per_atom": 4.1, "centre_eV": -3.35, "lower_mark_eV": -4.6, "upper_mark_eV": -1.7}}, "states_at_the_fermi_level_per_eV_per_atom": 1.03, "mean_states_per_eV_per_atom_in_ranges_from_the_fermi_level": {"−1.5 to 0 eV": 0.77, "−0.3 to 0 eV": 1.17, "0 to 0.3 eV": 0.59, "0 to 1.5 eV": 1.09}, "shares_at_the_fermi_level_percent": {"Sc 3d": 74, "Cu 3d": 3, "Sb 5p": 2, "the rest": 22}, "states_at_the_fermi_level_per_eV_per_atom_of_its_element": {"Sc 3d": 1.22, "Cu 3d": 0.1, "Sb 5s": 0.008, "Sb 5p": 0.13}}, "structure": {"cell": {"a": 7.39, "c": 11.988}, "sites": [["Sc", "4c", 0, 0, 0], ["Sc", "16l", 0.1558, 0.6558, 0.14], ["Cu", "8h", 0.3696, 0.8696, 0], ["Sb", "4a", 0, 0, 0.25]], "relaxed_in": "r²SCAN", "starting_structure": "a calculated one from the Alexandria database"}, "ground_state": {"method": "r²SCAN", "program": "our DFT code", "energy_above_hull_meV_per_atom": 16, "magnetic_order": "none"}, "notes_on_the_results": {"notes": ["Within 1.5 eV of the Fermi level the density of states, per eV and atom and averaged over about 0.1 eV, is highest (1.79) at +0.75 eV. It stays above half of that from +0.48 to +1.43 eV. Within 1.5 eV of the Fermi level it is lowest (0.33) at −1.40 eV."]}, "run_times": {"this_property": ["Our DFT code, r²SCAN single point with density of states (16 atoms, 6×6×6 k-mesh, 11×11×11 k-mesh for the density of states): 50 s on 16 vCPUs (AMD EPYC)."]}}